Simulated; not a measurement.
{"material": "amorphous La₂Si₂O₇ on 3C-SiC", "family": "amorphous insulators on silicon, germanium and other cubic channels", "design": {"channel": "3C-SiC", "host": "La", "guest": "Si", "share": 0.5, "nitrogen": 0}, "what": "one cell of amorphous La₂Si₂O₇", "formula": "La18O63Si18", "method": "Quenched from the melt with the learned potential PET-MAD, which also gave the vibrations, and relaxed with its cell in r²SCAN (our DFT code). The gap with vibrations is from one snapshot, so its difference from the gap at rest is noisy. A gap is at Γ. It passes over one filled level for every 20 anions, and up to as many empty ones that are spread over fewer than ten atoms. The optical permittivity is from r²SCAN in VASP.", "check_against_measurements": {"summary": "This method failed its check, against internal photoemission from one group on 12 channels and photoemission from seven groups on silicon. Between channels, a change in the insulator's conduction edge over the channel's valence edge was 0.68 eV off (root mean square), where 0.5 was allowed and predicting no change gives 0.70. A change of insulator was 0.69 eV off for electrons, against 0.64, and 0.87 for holes, against 0.92. Without silica, both were about twice as far off as predicting no change. Against internal photoemission, the conduction edges of insulators other than silica lay 0.5 eV too low on silicon, on average, and 0.5 eV too high on germanium. Barriers for holes were 0.7 eV too high on average, and Al₂O₃'s and HfO₂'s on silicon 0.9 to 2.3 eV too high. Nine of the alloy channels weren't compared, SiGe among them. The channel's gap, which the barrier for electrons subtracts, is unchecked, as are the density, the permittivity and the bonds.", "properties": {}}, "caveats": ["By our own rule, a cell is partly crystallised if its cations' strongest Bragg peak is over half a perfect crystal's. Glassy ones have 0.15 to 0.4 of it, and some lie between.", "The hybrid's gaps of these glasses can miss those of real films by about 2 eV either way. Silica's is 9.9 eV against a measured 8.9 (Afanas'ev and Stesmans, 2000)."], "quench_ps": 13.8, "partly_crystallised": false, "density_g_cm3": 4.55, "optical_permittivity_zz": 3.179, "gap_ev": {"r2scan": 4.512, "hse06": 5.646, "dielectric_dependent_pbe0": 6.978, "dielectric_dependent_pbe0_with_vibrations": 6.435}, "cations": {"La": {"anions_around": 7.167, "median_bond_angstrom": 2.53}, "Si": {"anions_around": 4.0, "median_bond_angstrom": 1.628}}, "largest_force_left_ev_angstrom": 0.042, "structure_from_learned_potential": {"lattice_angstrom": [[11.354, 0.0, 0.0], [0.0, 11.354, 0.0], [0.0, 0.0, 11.354]], "sites_fractional": [["La", 0.0711, 0.3019, 0.4969], ["La", 0.2618, 0.7314, 0.3368], ["La", 0.7741, 0.0438, 0.1319], ["Si", 0.2145, 0.453, 0.6821], ["Si", 0.2787, 0.3512, 0.0444], ["O", 0.7048, 0.9385, 0.6596], ["O", 0.3941, 0.8937, 0.3452], ["La", 0.5882, 0.5313, 0.3333], ["O", 0.5206, 0.4125, 0.5093], ["O", 0.9699, 0.1498, 0.38], ["O", 0.3563, 0.0733, 0.1936], ["O", 0.1653, 0.4294, 0.9954], ["O", 0.8691, 0.1181, 0.9616], ["La", 0.1433, 0.0889, 0.217], ["O", 0.2544, 0.3432, 0.6063], ["O", 0.2398, 0.1521, 0.7631], ["O", 0.6358, 0.3842, 0.1569], ["O", 0.1051, 0.8464, 0.005], ["Si", 0.049, 0.8367, 0.1374], ["O", 0.1237, 0.6406, 0.8765], ["Si", 0.7502, 0.8042, 0.3104], ["O", 0.2327, 0.294, 0.1651], ["La", 0.022, 0.5265, 0.2151], ["O", 0.766, 0.8878, 0.8826], ["Si", 0.1982, 0.04, 0.6804], ["O", 0.3111, 0.7709, 0.7486], ["Si", 0.3647, 0.5798, 0.1044], ["Si", 0.3425, 0.8393, 0.6248], ["O", 0.7836, 0.3163, 0.835], ["O", 0.4756, 0.7995, 0.5993], ["O", 0.918, 0.8692, 0.7137], ["O", 0.991, 0.7111, 0.1532], ["O", 0.1087, 0.085, 0.5815], ["O", 0.5257, 0.1338, 0.4458], ["O", 0.5699, 0.9989, 0.2387], ["Si", 0.1703, 0.5105, 0.8742], ["Si", 0.9609, 0.7189, 0.4373], ["O", 0.7729, 0.9247, 0.3886], ["O", 0.3616, 0.0284, 0.9148], ["O", 0.6121, 0.1443, 0.0151], ["Si", 0.8231, 0.3416, 0.7009], ["O", 0.8577, 0.4383, 0.0717], ["O", 0.4586, 0.6177, 0.2055], ["O", 0.1443, 0.9391, 0.7647], ["La", 0.4906, 0.6572, 0.7778], ["La", 0.298, 0.8328, 0.9534], ["Si", 0.2679, 0.1336, 0.9044], ["O", 0.1451, 0.1221, 0.9775], ["La", 0.5424, 0.2086, 0.2485], ["O", 0.0023, 0.8456, 0.4826], ["O", 0.9132, 0.6537, 0.5615], ["La", 0.0968, 0.7363, 0.6818], ["O", 0.1043, 0.4203, 0.7794], ["O", 0.9257, 0.2593, 0.6506], ["O", 0.2422, 0.7953, 0.5358], ["O", 0.398, 0.6464, 0.9823], ["O", 0.7479, 0.7069, 0.7197], ["Si", 0.7787, 0.8505, 0.7453], ["Si", 0.8982, 0.2426, 0.2902], ["Si", 0.8024, 0.6029, 0.6349], ["O", 0.4074, 0.3605, 0.3079], ["O", 0.2982, 0.4988, 0.7974], ["O", 0.2359, 0.6078, 0.1554], ["O", 0.6523, 0.5331, 0.9796], ["O", 0.2273, 0.2152, 0.3758], ["La", 0.571, 0.9354, 0.4627], ["Si", 0.6171, 0.4383, 0.607], ["La", 0.9801, 0.9681, 0.9018], ["O", 0.524, 0.1956, 0.7634], ["O", 0.8531, 0.4867, 0.6995], ["O", 0.3296, 0.9866, 0.6328], ["O", 0.9695, 0.958, 0.137], ["O", 0.97, 0.2239, 0.1657], ["O", 0.33, 0.2589, 0.9493], ["O", 0.7218, 0.5899, 0.1906], ["O", 0.7499, 0.8379, 0.172], ["O", 0.1708, 0.5601, 0.6049], ["O", 0.427, 0.8564, 0.1178], ["La", 0.9535, 0.2901, 0.9616], ["La", 0.9065, 0.0131, 0.5326], ["La", 0.4281, 0.2262, 0.5875], ["Si", 0.7232, 0.4831, 0.0957], ["O", 0.1764, 0.4342, 0.342], ["O", 0.6899, 0.5573, 0.5553], ["O", 0.7635, 0.1968, 0.2763], ["O", 0.9235, 0.3722, 0.3452], ["O", 0.3864, 0.4397, 0.0667], ["O", 0.7103, 0.33, 0.6112], ["La", 0.6019, 0.7352, 0.0711], ["La", 0.5736, 0.0196, 0.8551], ["O", 0.1562, 0.8701, 0.2297], ["La", 0.5821, 0.3268, 0.9128], ["O", 0.8498, 0.709, 0.3509], ["Si", 0.2692, 0.3339, 0.3066], ["Si", 0.4327, 0.9556, 0.2204], ["O", 0.5659, 0.4649, 0.7358], ["O", 0.6237, 0.7489, 0.3501], ["O", 0.5298, 0.8157, 0.8854], ["O", 0.0683, 0.6469, 0.3826]]}, "structure_after_r2scan": {"lattice_angstrom": [[11.339, -0.124, 0.318], [-0.124, 11.433, 0.123], [0.318, 0.123, 11.312]], "sites_fractional": [["La", 0.0719, 0.3094, 0.4965], ["La", 0.2635, 0.7231, 0.333], ["La", 0.7866, 0.0402, 0.1582], ["Si", 0.1994, 0.4439, 0.6897], ["Si", 0.2774, 0.354, 0.0375], ["O", 0.7113, 0.9407, 0.666], ["O", 0.4022, 0.8778, 0.3315], ["La", 0.5877, 0.5341, 0.3286], ["O", 0.53, 0.4055, 0.5072], ["O", 0.9674, 0.1517, 0.3863], ["O", 0.3629, 0.0677, 0.1969], ["O", 0.1608, 0.4322, 0.0088], ["O", 0.8604, 0.1019, 0.9671], ["La", 0.151, 0.088, 0.2214], ["O", 0.2558, 0.3444, 0.6118], ["O", 0.2427, 0.1456, 0.7546], ["O", 0.6438, 0.3903, 0.1618], ["O", 0.1128, 0.8461, 0.9978], ["Si", 0.0628, 0.837, 0.1364], ["O", 0.0886, 0.625, 0.8805], ["Si", 0.7499, 0.7983, 0.3112], ["O", 0.2433, 0.2889, 0.1616], ["La", 0.0257, 0.5278, 0.2079], ["O", 0.7558, 0.868, 0.8939], ["Si", 0.1904, 0.0392, 0.673], ["O", 0.2984, 0.7737, 0.7517], ["Si", 0.3771, 0.583, 0.0936], ["Si", 0.3296, 0.8366, 0.6215], ["O", 0.7832, 0.3153, 0.8445], ["O", 0.4629, 0.798, 0.5879], ["O", 0.913, 0.858, 0.7204], ["O", 0.9995, 0.7136, 0.1577], ["O", 0.1038, 0.0917, 0.5797], ["O", 0.5178, 0.1313, 0.4567], ["O", 0.5782, 0.0068, 0.2469], ["Si", 0.1521, 0.5053, 0.8815], ["Si", 0.9607, 0.7215, 0.4333], ["O", 0.773, 0.9226, 0.3817], ["O", 0.3515, 0.0339, 0.9201], ["O", 0.6007, 0.1654, 0.0328], ["Si", 0.8224, 0.3504, 0.7089], ["O", 0.8716, 0.4383, 0.0736], ["O", 0.4637, 0.6169, 0.1969], ["O", 0.1284, 0.9387, 0.7569], ["La", 0.4878, 0.6667, 0.7584], ["La", 0.3137, 0.8328, 0.9612], ["Si", 0.2601, 0.1364, 0.8984], ["O", 0.1332, 0.1264, 0.9716], ["La", 0.546, 0.2139, 0.2526], ["O", 0.0032, 0.8501, 0.468], ["O", 0.9081, 0.663, 0.5636], ["La", 0.0863, 0.724, 0.6899], ["O", 0.0976, 0.3987, 0.8007], ["O", 0.9292, 0.2765, 0.6549], ["O", 0.2347, 0.781, 0.5371], ["O", 0.4253, 0.6493, 0.9718], ["O", 0.7321, 0.706, 0.7224], ["Si", 0.7708, 0.8458, 0.7517], ["Si", 0.8999, 0.2429, 0.2965], ["Si", 0.7955, 0.6064, 0.6384], ["O", 0.412, 0.3673, 0.3011], ["O", 0.2785, 0.5088, 0.7947], ["O", 0.247, 0.6245, 0.1347], ["O", 0.6737, 0.5308, 0.9754], ["O", 0.2251, 0.2219, 0.3731], ["La", 0.5673, 0.938, 0.4592], ["Si", 0.6164, 0.4379, 0.6083], ["La", 0.9748, 0.9545, 0.9072], ["O", 0.5272, 0.1918, 0.7766], ["O", 0.8455, 0.4959, 0.7086], ["O", 0.3178, 0.9819, 0.6184], ["O", 0.9825, 0.9547, 0.1476], ["O", 0.9679, 0.2153, 0.168], ["O", 0.3189, 0.2663, 0.9345], ["O", 0.7322, 0.5958, 0.1822], ["O", 0.7497, 0.8353, 0.1715], ["O", 0.1341, 0.5368, 0.6124], ["O", 0.4675, 0.877, 0.0962], ["La", 0.9513, 0.2777, 0.9629], ["La", 0.9065, 0.0058, 0.5348], ["La", 0.4306, 0.225, 0.6051], ["Si", 0.7373, 0.4854, 0.0943], ["O", 0.1857, 0.4431, 0.3275], ["O", 0.6895, 0.5592, 0.5577], ["O", 0.7631, 0.1996, 0.2904], ["O", 0.93, 0.3725, 0.3431], ["O", 0.3873, 0.4429, 0.0534], ["O", 0.7113, 0.3353, 0.6228], ["La", 0.6279, 0.7341, 0.0416], ["La", 0.5749, 0.0306, 0.8821], ["O", 0.1768, 0.868, 0.2151], ["La", 0.5799, 0.3371, 0.9205], ["O", 0.8506, 0.7088, 0.3512], ["Si", 0.2739, 0.3383, 0.2995], ["Si", 0.4468, 0.9559, 0.2138], ["O", 0.5511, 0.4647, 0.7345], ["O", 0.6242, 0.742, 0.3607], ["O", 0.5238, 0.827, 0.8589], ["O", 0.0671, 0.6452, 0.3819]]}, "run_times": ["r²SCAN and HSE06 on the channel's crystal in our DFT code (8 atoms): 9 s on 16 vCPUs (AMD EPYC).", "melt, quench and vibrations of the glass with PET-MAD, 6 runs (99 atoms): 2,179 to 2,580 s each on 4 vCPUs (AMD EPYC).", "r²SCAN relaxation of the glass in our DFT code, 6 runs (99 atoms): 121 to 336 s each on 16 vCPUs (AMD EPYC, Intel Xeon).", "levels of the glass in our DFT code, once with HSE06 and twice with dielectric-dependent PBE0, 6 runs (99 atoms): 197 to 767 s each on 16 vCPUs (AMD EPYC, Intel Xeon).", "melt and quench of the insulator on the channel with PET-MAD, 10 runs (227 atoms): 1,191 to 1,538 s each on 16 vCPUs (AMD EPYC, Intel Xeon).", "r²SCAN relaxation of the stack in our DFT code, 10 runs (227 atoms): 80 to 244 s each on 16 vCPUs (AMD EPYC, Intel Xeon)."]}